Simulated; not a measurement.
{"title": "Diffusion of H through RuTi, as an interstitial", "series": ["H in intermetallic compounds, between the sites", "Light impurities in RuTi, between the sites"], "method": "Plane-wave PAW DFT in VASP 6.6.1, in a neutral periodic cell of the ideal crystal, of fixed size, with no spin–orbit coupling. The supercells have no spin, though PBEsol tested the guest's main structures for a moment. The learned potentials PET-OMat-S 1.0 and PET-MAD-S 1.6 proposed structures and shaped the optimiser's steps, and give none of the values. r²SCAN relaxed them with quicker settings: a coarse 2×2×2 k-mesh, a smearing of 0.2 eV, a cutoff of 400 eV, and softer PAW datasets, some with fewer semicore shells. Those also gave the guest's force constants, by central differences with the host held still. Its final energies are single points at 500 eV, with the recommended or harder datasets, on a 5×5×5 mesh in the coarse mesh's density (Harris's energy), extrapolated from a smearing of 0.1 eV to none. For those each structure was given any symmetry that it had within 0.1 Å, and stretched to those datasets' lattice, which was relaxed at 800 eV. r²SCAN+rVV10, PBEsol and RPBE gave single points at those structures on the coarse mesh, stretched to each one's own lattice (for r²SCAN+rVV10 only to first order, by the pressure), and take r²SCAN's correction for the mesh and its force constants. Each relaxed its own gases and elements.", "search": "Between them the potentials found 8 forms and tried 86 paths. r²SCAN's runs on those that could matter numbered 5 for single points, 2 for relaxations and 1 for searches for saddles. Each new saddle that converged was followed down to its ends. Twenty random cases were searched again, harder and from another seed but with the same potentials. They gave no path that was over 0.02 eV (1%) lower. The guest may push out a host atom that stays near, but the crystal has no other defect. In a real film, grain boundaries are often much faster than the lattice.", "definitions": "A migration barrier is the highest saddle of the lowest path found on which the guest can travel without end in those directions, over its lowest form. Directions are on the conventional cell's three axes. The diffusivity is a lone interstitial's, from harmonic transition-state theory for each hop found, summed over the crystal's network of them. It counts only the guest's own vibrations, and leaves out the host's, tunnelling, recrossing, expansion, melting and changes of phase. The theory fails where a barrier is under a few kT, and an error of 0.1 eV is 0.75 decades at 400 °C. The activation energy and D₀ are those of the tangent to ln D against 1/kT. The permeability is the interstitials' steady flux times a film's thickness, with 1 bar of each named gas on one side and no guest on the other. It assumes a dilute solution, surfaces in equilibrium with the gases, and that no compound of the guest forms, so under a reactive gas it's only a coefficient, to be scaled down to the guest's real activity. A relaxation volume is the defect's swelling of the crystal at a fixed shape: the rise in the cell's pressure times its volume, over the bulk modulus for an even scaling of the perfect crystal. A free crystal's can differ much where the crystal is anisotropic or its atoms shift under pressure, and a small one even in sign. The strain energy is roughly what the even swelling would release, and hasn't been taken off.", "known_errors": "The main method was set against measurements of hydrogen in compounds: 1 of its activation energies was off by 22% (0.10 eV too high). That had too few cases for a verdict. Any other quantity here is unchecked. In tests, a still finer mesh moved barriers by up to 0.04 eV (3%) in eight cases, harder datasets at 600 eV by up to 0.01 eV (1%) in six, and a self-consistent density by as much in five. The fine mesh's own correction can be 0.2 eV (about 10%), so the path that the coarse one chose may not be quite the lowest. The cell's size wasn't tested. Relaxation volumes come from the coarse mesh, and were up to 12% off for five interstitials, and probably about 20% for copper's vacancy, though one doubtful test gave 50%. A hop that seemed to lie well under the highest had only one single point, which can miss its top.", "host": {"name": "RuTi", "structure": "CsCl type", "space_group": "Pm-3m (221)", "r²SCAN lattice constants, Å": [3.072, 3.072, 3.072], "r²SCAN bulk modulus, under a uniform stretch with no relaxation, GPa": 229, "supercell": "108 sites, about 13 Å or more from their images", "formation energy, eV per atom": {"r²SCAN": -0.85, "r²SCAN+rVV10": -0.85, "PBEsol": -0.75, "RPBE": -0.74}, "r²SCAN mean Bader charges, e": {"Ru": -1.43, "Ti": 1.43}}, "traps": "In r²SCAN, the Ru vacancy binds this guest by 0.98 eV. In r²SCAN, the Ti vacancy binds this guest by 0.92 eV. Such traps lower the effective diffusivity, but not the steady permeation by interstitials.", "values": {"migration barrier in all three dimensions, eV": {"static": {"r²SCAN": 0.36, "r²SCAN+rVV10": 0.36, "PBEsol": 0.31, "RPBE": 0.31}, "with zero-point energies": {"r²SCAN": 0.35, "r²SCAN+rVV10": 0.34, "PBEsol": 0.29, "RPBE": 0.3}}, "agreement": "r²SCAN, r²SCAN+rVV10, PBEsol and RPBE put the lowest static barrier from 0.31 to 0.36 eV, a spread of 14% of r²SCAN's value.", "diffusivity": {"log₁₀ D, with D in m²/s": {"100 °C": {"r²SCAN": -11.6, "r²SCAN+rVV10": -11.6, "PBEsol": -10.9, "RPBE": -11.0}, "400 °C": {"r²SCAN": -9.4, "r²SCAN+rVV10": -9.4, "PBEsol": -9.0, "RPBE": -9.1}, "800 °C": {"r²SCAN": -8.4, "r²SCAN+rVV10": -8.4, "PBEsol": -8.2, "RPBE": -8.2}}, "activation energy at 400 °C, eV": {"r²SCAN": 0.37, "r²SCAN+rVV10": 0.36, "PBEsol": 0.31, "RPBE": 0.32}, "log₁₀ D₀ at 400 °C, with D₀ in m²/s": {"r²SCAN": -6.7, "r²SCAN+rVV10": -6.7, "PBEsol": -6.7, "RPBE": -6.7}}, "r²SCAN's diffusivity of deuterium over that of H": {"100 °C": 0.77, "400 °C": 0.73, "800 °C": 0.72}, "log₁₀ of the permeability, in atoms m⁻¹ s⁻¹": {"under H₂": {"100 °C": {"r²SCAN": 7.2, "r²SCAN+rVV10": 7.4, "PBEsol": 9.4, "RPBE": 6.2}, "400 °C": {"r²SCAN": 12.7, "r²SCAN+rVV10": 12.8, "PBEsol": 13.9, "RPBE": 12.1}, "800 °C": {"r²SCAN": 15.2, "r²SCAN+rVV10": 15.3, "PBEsol": 16.0, "RPBE": 14.9}}}}, "the lowest form, in r²SCAN": {"form": "The guest lies 1.59 Å from the nearest site, which is one of Ru.", "guest's nearest atoms' distances, Å": {"Ru": [1.69, 1.69], "Ti": [1.97, 1.97]}, "guest's Bader charge, e": -0.43, "guest's Bader volume, Å³": 3.5, "quanta of the guest's vibrations, meV": [95, 104, 259], "relaxation volume, Å³": 3.8, "strain energy of the fixed cell, eV": 0.01, "atoms around the guest (x y z from it, Å)": "Ru 0.00 -1.63 0.43; Ru 0.00 1.63 0.43; Ti 1.59 0.00 -1.17; Ti -1.59 0.00 -1.17; Ti -1.56 0.00 1.97; Ti 1.56 0.00 1.97; Ru 0.00 1.54 -2.66; Ru 0.00 -1.54 -2.66; Ru -3.07 1.54 0.41; Ru -3.07 -1.54 0.41; Ru 3.07 1.54 0.41; Ru 3.07 -1.54 0.41"}, "the highest saddle for travel in all three dimensions, in r²SCAN": {"on a hop in which": "the guest moves 1.59 Å", "form": "The guest lies 1.62 Å from the nearest site, which is one of Ti.", "guest's nearest atoms' distances, Å": {"Ru": [1.68], "Ti": [1.78, 1.78]}, "guest's Bader charge, e": -0.46, "guest's Bader volume, Å³": 3.5, "quanta of the guest's vibrations across the path, meV": [192, 238], "relaxation volume, Å³": 3.7, "strain energy of the fixed cell, eV": 0.01, "atoms around the guest (x y z from it, Å)": "Ru 0.00 1.19 1.19; Ti 1.68 -0.42 -0.42; Ti -1.68 -0.42 -0.42; Ru 0.00 -1.90 1.15; Ru 0.00 1.15 -1.90; Ru 0.00 -1.92 -1.92; Ti -1.55 -0.38 2.70; Ti 1.55 2.70 -0.38; Ti -1.55 2.70 -0.38; Ti 1.55 -0.38 2.70; Ru -3.08 1.16 1.16; Ru 3.08 1.16 1.16"}, "path": {"about": "These hops can be repeated without end, with any steps between forms that differ by under 0.35 Å, which are taken to have no barrier and aren't listed. Energies here are r²SCAN's with the quicker settings, which can be 0.1 eV or more off, over form A, which is the lowest. A form with no energy wasn't fully relaxed in DFT, and its shape may be a learned potential's.", "forms": {"A": {"energy, eV": 0.0, "form": "The guest lies 1.59 Å from the nearest site, which is one of Ru.", "guest's nearest atoms' distances, Å": {"Ru": [1.69, 1.69], "Ti": [1.97, 1.97]}}}, "hops": [{"from": "A", "to": "A", "top, eV": null, "note": "No saddle was shown to join these forms. The path is a learned potential's or a straight one, which DFT checked only by single points."}, {"from": "A", "to": "A", "in which": "the guest moves 1.59 Å", "top, eV": 0.37}]}, "run_times": ["a perfect crystal, relaxed in r²SCAN in VASP, 4 runs (2 atoms): 64 to 251 s each on 32 vCPUs (AMD EPYC).", "a perfect crystal, relaxed in PBEsol in VASP, 3 runs (2 atoms): 33 to 151 s each on 32 vCPUs (AMD EPYC, Intel Xeon).", "a perfect crystal, relaxed in RPBE in VASP, 3 runs (2 atoms): 52 to 138 s each on 32 vCPUs (AMD EPYC).", "a perfect crystal, relaxed in r²SCAN+rVV10 in VASP, 3 runs (2 atoms): 94 to 262 s each on 32 vCPUs (AMD EPYC, Intel Xeon).", "a reference gas, relaxed in r²SCAN in VASP, with its vibrations (2 atoms): 197 s on 16 vCPUs (AMD EPYC).", "a reference gas, relaxed in PBEsol in VASP, with its vibrations (2 atoms): 195 s on 16 vCPUs (AMD EPYC).", "a reference gas, relaxed in RPBE in VASP, with its vibrations (2 atoms): 90 s on 16 vCPUs (AMD EPYC).", "a reference gas, relaxed in r²SCAN+rVV10 in VASP, with its vibrations (2 atoms): 550 s on 16 vCPUs (AMD EPYC).", "single points in r²SCAN and r²SCAN+rVV10 in VASP, with Bader charges by critic2, and r²SCAN's levels on the fine mesh, 3 runs (108 to 109 atoms): 6,029 to 9,628 s each on 32 vCPUs (AMD EPYC).", "a PBEsol single point in VASP, on the coarse mesh, 3 runs (108 to 109 atoms): 1,192 to 2,215 s each on 16 vCPUs (AMD EPYC).", "a RPBE single point in VASP, on the coarse mesh, 3 runs (108 to 109 atoms): 997 to 1,361 s each on 16 vCPUs (AMD EPYC).", "a search for forms and paths with the learned potential PET-OMat-S 1.0, which only proposes structures (109 atoms): 348 s on 8 vCPUs (Intel Xeon).", "a search for forms and paths with the learned potential PET-MAD-S 1.6, which only proposes structures (109 atoms): 1,145 s on 8 vCPUs (AMD EPYC).", "the choice of the next runs, with any further paths from the learned potential PET-OMat-S 1.0, 3 runs: 2 to 3 s each on 4 vCPUs (AMD EPYC).", "a r²SCAN single point in VASP, to screen a proposed structure, 5 runs (109 atoms): 908 to 1,508 s each on 16 vCPUs (AMD EPYC, Intel Xeon).", "a r²SCAN relaxation in VASP, with the guest's force constants, 2 runs (109 atoms): 3,092 to 6,404 s each on 32 vCPUs (AMD EPYC, Intel Xeon).", "a r²SCAN search for a saddle in VASP, with the guest's force constants and a descent to its ends (109 atoms): 2,666 s on 32 vCPUs (AMD EPYC).", "PBEsol single points in VASP, with and without spin, 2 runs (109 atoms): 2,260 to 2,368 s each on 16 vCPUs (AMD EPYC, Intel Xeon)."]}